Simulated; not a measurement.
{"formula": "Mg2SiO4", "space_group": "P-3m1", "property": "point defect", "of": {"defect": "Al on Si's site"}, "method": {"name": "HSE06 supercell at one k-point, with the atoms held where r²SCAN left them after a search in PBEsol, and corrected for its size", "program": "VASP 6.6.1, with our DFT code for the band gap and the permittivities, and pydefect 0.10.1 for the correction", "known_error": "Only two deep acceptors' levels were checked, which were 0.06 and 0.13 eV deeper than measured; it binds localised holes less deeply than our study in r²SCAN, by up to 2 eV in the widest gaps."}, "notes": ["Charges from +1 to −1 were calculated, in a supercell of 84 atoms whose images lie 9.6 Å apart. There, at one mean-value k-point, away from Γ, VASP relaxed nine defect structures with PBEsol, and then, with r²SCAN, the best at each charge that the defect held. A relaxation stops, often at its first step in the second functional, once it is predicted to gain under 4 meV more in the first or 8 meV in the second, and that gain is counted. One that runs out of steps may have up to 50 meV left. The size correction (after Kumagai and Oba) uses a static permittivity of 6.7 to 7.9 by axis.", "Only the nearest neighbours are listed, so longer bonds may be left out.", "The remaining notes are on the crystal's structure and ground state.", "A real form can lie above another if it is made at high pressure or temperature. DFT can also misrank two forms, as r²SCAN puts rutile above anatase, and hcp Co above bcc.", "The gap in r²SCAN is typically 20 to 30% too narrow, by our tests."], "caution": "Some of these results are doubtful; see the notes after them.", "structure": {"cell": {"a": 5.939, "c": 4.777}, "sites": [["Mg", "1a", 0, 0, 0], ["Mg", "3f", 0.5, 0, 0.5], ["Si", "2d", "1/3", "2/3", 0.073], ["O", "2d", "1/3", "2/3", 0.735], ["O", "6i", 0.1884, 0.8116, 0.2232]], "relaxed_in": "r²SCAN", "starting_structure": "a calculated one from the Materials Project"}, "values": {"host_band_gap_eV": 6.67, "stable_charges": [0, -1], "further_charges_may_be_stable": true, "transition_levels": [{"charges": "0/-1", "above_valence_band_eV": 1.13, "below_conduction_band_eV": 5.54}]}, "ground_state": {"method": "r²SCAN", "program": "our DFT code", "energy_above_hull_meV_per_atom": 66, "magnetic_order": "none"}, "notes_on_the_results": {"notes": ["VASP then ran HSE06 on two of the defect's structures and on the perfect cell, with the atoms held. Those are the states that were stable in r²SCAN or might become so, and the hybrid hasn't tested any other charge. The valence-band top is the perfect cell's highest level, moved by r²SCAN's step from its k-point to the true top, and the gap of 6.7 eV is HSE06's by our DFT code.", "As the Fermi level rises through the gap, the defect's charge goes from 0 to −1. (0/−1) lies 1.13 eV above the valence-band top and 5.54 eV below the conduction-band bottom. No positive state was found to be stable in the gap (but no starting structure put a second hole into the first one's distortion).", "Counting from the valence-band top, the study from r²SCAN's energies, in the same gap, has (0/−1) at 2.08 eV. That study's energy at a charge of 0 isn't plain r²SCAN's, whose self-interaction tends to spread a carrier. The trapped hole's energy is taken from its orbital, as calculated in the same structure without that carrier.", "At a charge of −1, it has 4 O at 1.71 to 1.78 Å, where Si had 4 O at 1.61 to 1.65 Å. At a charge of 0, with one unpaired electron and 74% of the atoms' spin on one O, it has 4 O at 1.69 to 1.86 Å, where Si had 4 O at 1.61 to 1.65 Å.", "With self-interaction taken out, the study in r²SCAN traps a hole 2.08 eV from the valence-band top, at a charge of 0. Methods can differ by half an eV or more on such a carrier, even on one structure.", "HSE06 often makes so wide a gap too narrow, by a few tenths of an eV or, in the widest, by over 2 eV, so levels may lie further from one edge or both than is given, and one just inside the true gap may be missed.", "The remaining notes are on the crystal's structure and ground state.", "The crystal lies 66 meV per atom above another structure of this formula, a measured one (COD 9014297) in space group Pnma."]}, "run_times": {"this_property": ["Our DFT code, r²SCAN single point (14 atoms, 80 k-points): 6 s on 4 vCPUs (AMD EPYC).", "Our DFT code, HSE06 single point (14 atoms, 48 k-points): 13 s on 16 vCPUs (AMD EPYC).", "Our DFT code, r²SCAN single point with band energies (14 atoms, 150 k-points, bands at 4 k-points): 9 s on 4 vCPUs (AMD EPYC).", "Our DFT code, r²SCAN DFPT Γ-point phonons, permittivity and Born charges with their ground state (14 atoms, 80 k-points, further k-points of its own for the field's response): 19 s on 16 vCPUs (AMD EPYC).", "pydefect, finite-size charge corrections, 16 runs: 2 to 4 s each on 4 vCPUs, summing to 50 s.", "Its runs, timed or not, include those on the perfect crystal, and the semilocal search for the defect's structures."]}}